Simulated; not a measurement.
{"formula": "Sc3NiIn5", "space_group": "P-62m", "property": "relaxed structure and formation energy", "method": {"name": "r²SCAN", "program": "dft", "known_error": "On alloys and other crystals with few anions or none in our tests, it missed measured formation enthalpies by 0.05 eV per atom and volumes by 1.5% on average. Its competing phases and elements may have used any of our builds. Put on one zero, their energies agreed within 0.13 meV per atom in nine of ten, but about one magnetic run in fifty ended in another state."}, "notes": ["DFT took every step of the relaxation. No distortion of lower symmetry was looked for, except any that an order of spins or orbitals brings, so the crystal may be unstable against one.", "The hull is built from a list of measured and predicted phases of these elements, in the same method. Most of those were relaxed by a learned potential and then loosely by DFT, which in a few left the potential's cell as it was.", "In our tests the cohesive energies of 22 transition metals missed by 0.4 eV per atom on average, and a compound carries its elements' errors in proportion.", "The states at the Fermi level are averaged over about 0.1 eV.", "A label such as In1 counts that element's sites, in the structure's order.", "The formation energy is relative to hcp Sc (ferromagnetic in r²SCAN, unlike the real metal; the moments lower that metal by about 40 meV per Sc atom), ferromagnetic fcc Ni and tetragonal In.", "Our list of phases has no other structure of this formula, so none was compared."], "caution": "Some of these results are doubtful; see the notes after them.", "values": {"formation_energy_eV_per_atom": -0.464, "energy_above_hull_meV_per_atom": 40, "cohesive_energy_eV_per_atom": 3.66, "band_gap_eV": 0.0, "states_at_fermi_level_per_eV_per_atom": 0.36, "unenhanced_sommerfeld_coefficient_mJ_per_K2_per_mol_of_atoms": 0.84, "density_g_per_cm3": 6.69, "volume_Å3_per_atom": 21.18, "magnetic_order": "none", "dimensions_of_bonding": 3, "is_polar": false, "nearest_neighbours_Å": {"Ni–In": 2.71, "Sc–Ni": 2.82, "In–In": 2.83}, "neighbours": {"Sc": "1 Ni at 2.82 Å and 10 In (4 at 3.07, 4 at 3.22 and 2 at 3.42 Å)", "Ni": "6 In at 2.71 Å and 3 Sc at 2.82 Å", "In1": "3 In at 2.83 Å and 6 Sc at 3.07 Å", "In2": "2 Ni at 2.71 Å, 4 In (2 at 2.83 and 2 at 3.02 Å) and 6 Sc (4 at 3.22 and 2 at 3.42 Å) [distorted cuboctahedron]"}, "shortest_distances_of_other_pairs_Å": {"Sc–Sc": 3.91}, "lowest_mixture_of_other_formulas": [{"formula": "ScIn2", "space_group": "Cmmm", "share_of_atoms": 0.5, "formation_energy_eV_per_atom": -0.467, "structure_is_from": "the Materials Project"}, {"formula": "Sc3Ni2In4", "space_group": "P-6", "share_of_atoms": 0.5, "formation_energy_eV_per_atom": -0.542, "structure_is_from": "our own calculations"}], "energy_above_that_mixture_meV_per_atom": 40}, "structure": {"cell": {"a": 7.287, "c": 4.146}, "sites": [["Sc", "3f", 0.3869, 0, 0], ["Ni", "1a", 0, 0, 0], ["In", "2d", "1/3", "2/3", 0.5], ["In", "3g", 0.7607, 0, 0.5]], "relaxed_in": "r²SCAN", "before_relaxation": {"source": "a guess, made by putting other elements into a known structure and scaling its cell", "space_group": "P-62m", "cell": {"a": 7.057, "c": 4.34}, "sites": [["Sc", "3f", 0.4069, 0, 0], ["Ni", "1a", 0, 0, 0], ["In", "2d", "1/3", "2/3", 0.5], ["In", "3g", 0.7635, 0, 0.5]]}}, "notes_on_the_results": {"notes": ["Started from a learned potential's guess instead, DFT relaxes the crystal into another form, which isn't clearly lower.", "No lower state came from starting with parallel or opposed spins."]}, "run_times": {"relaxation_and_ground_state": ["The learned potential PET-OMat, first guess at the structure, which DFT may not use (9 atoms): 8 s on 4 vCPUs (AMD EPYC).", "r²SCAN single point, 22 runs: from 10 s (9 atoms, 225 k-points, light settings) to 53 s (9 atoms, 686 k-points, spin-polarised) on 4 vCPUs, summing to 8.6 min.", "r²SCAN single point, 5 runs (18 atoms, spin-polarised, light settings): from 28 s (5×5×5 k-mesh) to 95 s (180 k-points) on 16 vCPUs (AMD EPYC), summing to 3.9 min.", "r²SCAN relaxation, 4 runs (9 atoms): from 15 s (686 k-points, 4 steps) to 30 s (686 k-points, spin-polarised, 5 steps) on 16 vCPUs (AMD EPYC), summing to 88 s.", "r²SCAN relaxation, 2 runs (9 atoms): 16 s (225 k-points, 2 steps) and 17 s (96 k-points, 5 steps) on 4 vCPUs.", "r²SCAN single point with band energies (9 atoms, 360 k-points, bands at 120 k-points): 14 s on 16 vCPUs (AMD EPYC).", "Together these used 2.1 vCPU-hours."]}}